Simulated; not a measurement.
{"film": "amorphous In–Zn oxide (In:Zn = 2:1)", "defect": "one H in an oxygen vacancy", "method": "Plane-wave PAW DFT in VASP 6.6.1, with the potentials In_d, Ga_d_GW, Zn, O and H, at 450 eV, in a periodic amorphous cell of about 72 metal atoms, made self-consistent at the one k-point (¼, ¼, ¼). Each run begins with a rough one in PBEsol, which in a charged cell gives a BRMIX warning, as it starts from neutral atoms. Every run is a single point at a structure that r²SCAN relaxed in our DFT code, in a cell that a learned potential had quenched. A defect's structure is a minimum from a search about one site. It needn't be the lowest there, nor its charge the stable one. The cell has one defect for about 100 O, and a uniform background cancels any charge. Its O are matched to the perfect film's by the least movement, which also names any vacant site, and a distance from the defect is from the nearest of that site and its H. r²SCAN and LAK are meta-GGAs, and HSE06 is a screened hybrid. A quadrupole coupling, as NMR sees it, is C_Q = eQV_zz/h, where V_zz is the largest principal value in size of the electric field gradient at the nucleus, with the atoms at rest and no spin. η is that tensor's asymmetry, from 0 to 1, and near 1 the sign of C_Q means little. Q is 2.85783 for ²H, −25.58 for ¹⁷O, 772 for ¹¹⁵In, 107 for ⁷¹Ga and 122 for ⁶⁷Zn, in mb (Pyykkö, Mol. Phys. 116, 1328, 2018), the last good to 8%. The cores are frozen, so their polarisation is left out. The atoms described are any H, any hydroxyl's O, the nearest metal to any H on metal and, where electrons are trapped, the nearby metal or pair of metals whose spheres gain most s electrons in r²SCAN. Beside an H, those must also match the metals that hold the electrons in our DFT code. If that leaves no O or no metal, the most changed one is added, which is that within 4 Å whose 1s level the defect moves most, up or down. In, Ga and Zn count as bonded to O within 2.65, 2.35 and 2.5 Å, and to H within 2.45, 2.2 and 2.25, and H to O within 1.3.", "film's_making": "The film is modelled by 8 cubic, periodic and stoichiometric cells of 168 atoms, with no surface and no hydrogen of their own. A learned potential cooled each from a melt, at 30 K/ps from 1,900 to 700 K, at no pressure. Most compositions were cooled more slowly, but those like this one then tend to crystallise. r²SCAN relaxed the cells to zero pressure, though a cube keeps a shear stress of about 1 GPa, and aged them: it put a vacancy (neutral, and +2) or a proton at each O, or a hydride beside each metal atom, relaxed, undid that and relaxed again, and kept any form that was over 0.04 eV lower with no O–O or metal–metal bond. A wider search can still find lower ones. A sputtered or ALD film isn't made so, and its structure may differ.", "known_errors": "Against PySCF's r²SCAN with all electrons in 11 small molecules, the gradients at In, Ga and Zn were on average 10 to 12% too small with the usual potentials, and 2 to 4% with semicore ones, which free the next s and p shells. With either they were about 4% too small at O, and 3% too large at H. In four cells of amorphous InGaZnO₄, semicore potentials raised In's by 10%, Ga's by 9% and Zn's by 4%. No value here is corrected for that. In five defects' cells with the usual potentials, a cutoff of 600 eV or four k-points moved an element's in r²SCAN by under 1% on average. No larger cell was tried, and no second code has repeated a film.", "lab_check": "Against seven measured couplings of Zn, Ga and O in crystalline oxides and hydroxides, r²SCAN's median miss was 20%, which misses our bar of 15%, LAK's 20% and HSE06's 18%. r²SCAN's were 20 to 26% too small at three Ga, 43% at the one Zn, and up to 17% too large at three O. With semicore potentials, which we tried afterwards, its median miss was 18%. We found none at In or H, or in a film.", "series": "Quadrupole couplings: single H atoms in oxygen vacancies in amorphous In–Zn oxide (In:Zn = 2:1)", "cell": {"name": "cell 8, site 113, from a later search", "atoms_with_no_defect": "In48 Zn24 O96", "side_Å": 13.08, "film's_density_g/cm³": 6.48}, "charge": "−1", "hydrogen_is": "H on metal", "metals_about_the_vacant_site_in_the_perfect_film": "In3Zn", "atoms_within_4_Å_of_the_defect_or_described_below,_by_their_numbers_in_this_cell,_xyz_in_Å": "the vacant site: -1.42 -0.87 2.07; H 167: 0.00 0.00 0.00; In 26: -0.30 -1.76 2.64; Zn 51: -1.70 0.45 0.33; In 33: 1.30 1.41 0.75; In 15: -3.37 -1.03 2.76; Zn 59: -0.01 0.84 -2.12; In 40: -0.84 1.15 3.30; O 131: -0.94 1.96 1.35; O 129: -1.91 0.69 -1.63; O 130: -3.57 -0.16 0.69; O 104: 1.07 0.23 2.54; O 87: -2.86 0.83 3.72; O 122: 1.00 2.31 -1.19; O 121: -1.41 -2.30 -0.77; O 137: -0.49 -0.42 4.68; O 152: 0.51 -0.96 -2.66; O 82: 2.88 0.46 -0.48; Zn 54: 2.35 -0.70 -1.90; O 72: -3.76 -2.92 1.67; O 88: -3.27 -2.13 4.52; O 80: 1.17 -3.09 2.01; In 35: 0.35 -2.99 -1.60; O 166: -0.64 -3.46 4.31; In 4: -2.77 -1.18 -1.98; O 114: 2.38 -2.57 -0.95; In 21: -2.58 -3.77 0.15; In 1: -1.87 -1.48 5.82; Zn 62: 2.76 -2.45 1.01", "about_this_form": ["A wider search in r²SCAN has since found a lower form at this site and charge.", "In r²SCAN this form's highest filled level lies over the conduction edge or within 0.3 eV of it, so in a larger cell the band may take its electrons.", "Its H is bonded as at charge +1, and metals nearby trap the two further electrons. Except in Ga-rich films with no In, such forms nearly always lie over their site's form at +1 in HSE06, even with the Fermi level at the conduction edge."], "nuclei": [{"nucleus": "²H of atom 167", "is": "an H on metal", "neighbours_(and_how_many_O_each_metal_has)": "Zn at 1.78 Å (3 O), In at 2.06 Å (6 O); nearest O at 2.56 and 2.60 Å", "C_Q_MHz": {"r²SCAN": 0.026, "LAK": 0.027, "HSE06": 0.028}, "η": {"r²SCAN": 0.56, "LAK": 0.56, "HSE06": 0.53}}, {"nucleus": "¹⁷O of atom 130", "is": "the most changed O within 4 Å", "neighbours_(and_how_many_O_each_metal_has)": "Zn at 2.01 Å (3 O), Zn at 2.02 Å (4 O), In at 2.24 Å (5 O), In at 2.28 Å (6 O)", "from_the_defect_Å": 2.65, "in_the_perfect_film": "Zn at 1.96 Å (4 O), Zn at 1.97 Å (4 O), In at 2.16 Å (6 O), In at 2.30 Å (6 O)", "moved_from_there_Å": 0.23, "in_the_perfect_film_in_r²SCAN": {"C_Q_MHz": 1.89, "η": 0.83}, "C_Q_MHz": {"r²SCAN": -2.49, "LAK": -2.39, "HSE06": -2.51}, "η": {"r²SCAN": 0.71, "LAK": 0.68, "HSE06": 0.74}}, {"nucleus": "⁶⁷Zn of atom 51", "is": "the nearest metal to an H on metal", "neighbours": "O at 1.97, 1.98 and 2.01 Å; H at 1.78 Å; nearest metal Zn at 3.00 Å", "from_the_defect_Å": 1.78, "in_the_perfect_film": "O at 1.97, 1.97, 1.99 and 2.04 Å; nearest metal In at 2.93 Å", "moved_from_there_Å": 0.29, "in_the_perfect_film_in_r²SCAN": {"C_Q_MHz": 30.9, "η": 0.03}, "C_Q_MHz": {"r²SCAN": 23.2, "LAK": 23.6, "HSE06": 23.4}, "η": {"r²SCAN": 0.42, "LAK": 0.42, "HSE06": 0.45}}, {"nucleus": "¹¹⁵In of atom 26", "is": "a metal with a share of the trapped electrons", "neighbours": "O at 2.08, 2.41, 2.41 and 2.45 Å; nearest metal In at 3.04 Å", "from_the_defect_Å": 1.54, "in_the_perfect_film": "O at 2.03, 2.14, 2.20, 2.23, 2.23 and 2.61 Å; nearest metal In at 3.02 Å", "moved_from_there_Å": 0.68, "s_electrons_gained_in_r²SCAN": 0.22, "in_the_perfect_film_in_r²SCAN": {"C_Q_MHz": -283, "η": 0.61}, "C_Q_MHz": {"r²SCAN": -429, "LAK": -438, "HSE06": -461}, "η": {"r²SCAN": 0.11, "LAK": 0.09, "HSE06": 0.1}}], "other_atoms_within_4_Å": {"columns": "the atom (and its neighbours), its distance from the defect in Å, C_Q in MHz in the perfect film in r²SCAN, the same here in r²SCAN, LAK and HSE06, and η here in r²SCAN", "rows": ["In 33 (6 O and 1 H, was 6 O) 2.06 191 -168 -166 -177 0.73", "In 15 (5 O, was 6 O) 2.08 47 158 148 163 0.53", "Zn 59 (4 O) 2.28 -14.9 13.7 14.0 -13.9 0.96", "In 40 (5 O, was 6 O) 2.44 -138 224 220 233 0.57", "O 131 (In3Zn) 2.56 -1.95 3.19 3.01 3.25 0.60", "O 129 (In2Zn2) 2.60 1.58 1.74 1.63 1.89 0.85", "O 104 (In4) 2.76 2.17 1.93 1.81 2.10 0.76", "O 87 (In3) 2.77 3.11 4.18 3.82 4.43 0.45", "O 122 (In3Zn) 2.79 2.54 -2.12 -1.95 -2.29 0.75", "O 121 (In3) 2.80 3.84 3.99 3.71 4.23 0.36", "O 137 (In4) 2.80 1.85 2.86 2.61 3.05 0.57", "O 152 (In2Zn2) 2.87 2.62 2.46 2.37 2.52 0.94", "O 82 (In3Zn) 2.95 2.82 2.50 2.37 2.58 0.47", "Zn 54 (5 O) 3.10 -22.7 -23.0 -23.5 -24.0 0.26", "O 72 (In3Zn) 3.14 -2.54 -2.29 -2.17 -2.46 0.97", "O 88 (In2Zn) 3.32 3.95 5.15 4.67 5.41 0.46", "O 80 (In2Zn) 3.41 4.61 4.63 4.26 4.92 0.12", "In 35 (5 O) 3.41 -131 -122 -120 -129 0.62", "O 166 (In3Zn) 3.51 -1.66 -1.29 -1.16 -1.38 0.32", "In 4 (5 O) 3.60 280 281 277 296 0.46", "O 114 (InZn3) 3.63 2.47 2.47 2.45 2.49 0.26", "In 21 (5 O) 3.67 214 217 213 229 0.44", "In 1 (4 O) 3.82 241 -247 -245 -262 0.91", "Zn 62 (4 O) 3.83 11.0 10.2 10.7 10.3 0.45"]}, "run_times": ["r²SCAN ground state, with core levels and field gradients, in VASP, 2 runs (168 atoms): 501 to 753 s each on 16 vCPUs (AMD EPYC, Intel Xeon).", "LAK ground state, with core levels and field gradients, in VASP (168 atoms): 482 s on 16 vCPUs (AMD EPYC).", "HSE06 ground state, with core levels and field gradients, in VASP (168 atoms): 2,964 s on 16 vCPUs (AMD EPYC)."]}